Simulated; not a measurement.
{"formula": "Ba2In5P5", "space_group": "Pnma", "property": "point defect", "of": {"defect": "In vacancy", "site": ["In", "4c", 0.3298, 0.25, 0.9725]}, "method": {"name": "HSE06 supercell at one k-point, with the atoms held where r²SCAN+rVV10 left them after a search in PBEsol, and corrected for its size", "program": "VASP 6.6.1, with our DFT code for the band gap and the permittivities, and pydefect 0.10.1 for the correction"}, "caution": "Some of these results are doubtful; see the notes after them.", "values": {"host_band_gap_eV": 0.86, "stable_charges": null, "transition_levels": [{"charges": "0/-1", "above_valence_band_eV": null, "below_conduction_band_eV": null}, {"charges": "-1/-3", "above_valence_band_eV": null, "below_conduction_band_eV": null}]}, "structure": {"cell": {"a": 17.316, "b": 4.17, "c": 17.519}, "sites": [["Ba", "4c", 0.0196, 0.25, 0.1216], ["Ba", "4c", 0.0415, 0.25, 0.63], ["In", "4c", 0.1576, 0.25, 0.3102], ["In", "4c", 0.1717, 0.25, 0.9412], ["In", "4c", 0.2897, 0.25, 0.6258], ["In", "4c", 0.3134, 0.25, 0.2767], ["In", "4c", 0.3298, 0.25, 0.9725], ["P", "4c", 0.084, 0.25, 0.4412], ["P", "4c", 0.1046, 0.25, 0.8088], ["P", "4c", 0.3025, 0.25, 0.1249], ["P", "4c", 0.3849, 0.25, 0.5116], ["P", "4c", 0.3917, 0.25, 0.7353]], "relaxed_in": "r²SCAN+rVV10", "starting_structure": "a measured one from the Crystallography Open Database"}, "ground_state": {"method": "r²SCAN+rVV10", "program": "our DFT code", "energy_above_hull_meV_per_atom": 0, "magnetic_order": "none"}, "notes_on_the_results": {"notes": ["Charges from +3 to −3 were calculated, in a supercell of 144 atoms whose images lie 12.5 Å apart. There, at one mean-value k-point, away from Γ, VASP relaxed 19 defect structures with PBEsol, and then, with r²SCAN+rVV10, the best at each charge that the defect held. A relaxation stops, often at its first step in the second functional, once it is predicted to gain under 4 meV more in the first or 8 meV in the second, and that gain is counted. One that runs out of steps may have up to 50 meV left. The size correction (after Kumagai and Oba) uses a static permittivity of 18 to 22 by axis. Of three sites it is on the one that is lowest at a charge of +1, by 0.01 and 0.54 eV in PBEsol. Its other charges were started only there, and on another site its levels may differ. Of the five sites that In has, only three were calculated.", "VASP then ran HSE06 on three of the defect's structures and on the perfect cell, with the atoms held. Those are the states that were stable in r²SCAN or might become so, and the hybrid hasn't tested any other charge. The valence-band top is the perfect cell's highest level, moved by r²SCAN's step from its k-point to the true top, and the gap of 0.9 eV is HSE06's by our DFT code.", "As the Fermi level rises through the gap, the defect's charge seems to go from 0 to −1, then −3. (0/−1) is shallow: no deeper state of its hole was found, and a hydrogen-like model with a calculated band mass of 0.74 free-electron masses binds it by roughly 0.025 eV. (−1/−3) isn't settled: at a charge of −2, its hole might trap itself in so polar a crystal, and no distortion that would trap it was calculated. Whatever that state's energy, the charges −1 and −3 cross 0.55 eV above the valence-band top and 0.31 eV below the conduction-band bottom. The charge of −1 may not be stable at all, since the state at a charge of −2 may lie lower. No positive state was found to be stable in the gap.", "Counting from the valence-band top, the study from r²SCAN+rVV10's energies, in the same gap, has (0/−1) shallow, about 0.025 eV from the valence-band top by a hydrogen-like model; (−1/−3) unsettled at 0.50 eV. Not all of that study's levels are settled.", "At a charge of −1, its 3 nearest P (at first 2.62 to 2.71 Å away) move by under 0.05 Å on average, and its nearest In (at first 2.79 Å away) moves about 0.25 Å outwards. At a charge of −3, its 3 nearest P (at first 2.62 to 2.71 Å away) move about 0.05 Å outwards, and its nearest In (at first 2.79 Å away) moves about 0.6 Å inwards.", "In HSE06 some of the charge is in a band at a charge of 0, so that state is left out.", "These further numbers aren't settled. A state at a charge of 0 isn't counted, since some of the charge is in a band. If it is counted, then by HSE06's own states, at 0, −1 and −3, (0/−1) lies 0.02 eV inside the valence band. The energy of so spread a hole depends on the cell. At its one k-point, the perfect crystal's highest filled level lies 0.12 eV below the valence-band top, and the hole gains up to 0.03 eV by exchange with itself.", "The study in r²SCAN has these doubts, which the hybrid hasn't tested. Two or more of the vacancy's holes can bond the anions around it in many ways, and the search began from few of those. In our tests on cations' vacancies a wider one lowered some states by over 1 eV, and changed the stable charges of 25 of 38, mostly by adding a positive one low in the gap. So at the charges that hold that many holes the energy may be too high, and a stable charge or a level may be missing or wrong.", "The remaining notes are on the crystal's structure and ground state.", "At its size, the gap in r²SCAN+rVV10 is typically 20 to 40% too narrow, by our tests, and can be under half the real one."], "on_the_method": {"known_error": "This sort of defect wasn't checked systematically, but donors' levels deeper than 0.1 eV were 0.3 eV from measured ones on average, and anion vacancies' 0.5 eV."}}, "run_times": {"this_property": ["Our DFT code, r²SCAN single point (48 atoms, 8 k-points): 37 s on 4 vCPUs (AMD EPYC).", "Our DFT code, r²SCAN single point (48 atoms, 40 k-points): 25 s on 16 vCPUs (AMD EPYC).", "Our DFT code, r²SCAN single point with band energies, 2 runs (48 atoms, 24 k-points): 30 s (bands at 5 k-points) and 77 s (bands at 68 k-points) on 16 vCPUs (AMD EPYC).", "Our DFT code, HSE06 single point with band energies (48 atoms, 5 k-points, bands at 1 k-point): 4.8 min on 32 vCPUs (AMD EPYC).", "Our DFT code, r²SCAN single point with band energies (48 atoms, 24 k-points, bands at 4 k-points): 43 s on 4 vCPUs (Intel Xeon 6975P-C).", "Our DFT code, r²SCAN DFPT Γ-point phonons, permittivity and Born charges with their ground state (48 atoms, 40 k-points, further k-points of its own for the field's response): 27 min on 16 vCPUs (AMD EPYC).", "pydefect, finite-size charge corrections, 23 runs: 2 to 4 s each on 4 vCPUs, summing to 64 s.", "Its runs, timed or not, include those on the perfect crystal, and the semilocal search for the defect's structures."]}}